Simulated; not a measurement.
{"formula": "Cs2Nd2PaSe6", "space_group": "C2/m", "property": "effective masses", "method": {"name": "r²SCAN+rVV10 without spin–orbit coupling or phonons, as the bare bands' conductivity masses, averaged over each edge's carriers at 300 K", "program": "Our DFT code and BoltzTraP2 26.3.1", "known_error": "We have no test on magnets or on bands as narrow as its holes', whose masses depend strongly on the functional, and whose real carriers often hop as small polarons."}, "notes": ["A carrier's mass is the harmonic mean over directions.", "The distance to the next band is the least at one k-point, among the states within 0.1 eV of the edge.", "A density-of-states mass is that of one band with both spins which would hold as many carriers.", "Real 4f levels, which are left out, can lie within the gap, and then take the place of a band edge.", "The moments are held in their order, which a real crystal may have lost at 300 K. Another order, even of nearly the same energy, can halve or double a heavy mass.", "Values are capped at 50 mₑ. A heavier mass is only rough, and the interpolation's noise can make it far too light.", "In reality an actinide's 5f bands are much changed by spin–orbit coupling and by correlation, which are left out, so the figures for any edge that is made of them are only a rough guide.", "Coordinates of k are in the reciprocal axes of the conventional cell.", "The remaining notes are on the crystal's structure and ground state.", "Few compounds of Pa have been made, so a missing competing phase is likelier than usual.", "Nd is calculated as trivalent, with its 4f electrons held in the core, so their moment and levels are left out. Its PAW file is pslibrary's, regenerated with an added f projector that was set by agreement with VASP.", "A partly filled 5f shell has several states in r²SCAN, and a calculation can end in one that is up to 0.1 eV per atom above the lowest, with another gap and another ranking of the magnetic orders.", "r²SCAN puts the filled 5f levels of protactinium too high and the empty ones too low, so the real gap may be much wider than r²SCAN's.", "The ground state's values with spin–orbit coupling are our DFT code's without it, plus the changes that VASP finds in r²SCAN, since our DFT code can't add it with our PAW files that hold 4f electrons in the core.", "r²SCAN+rVV10 can choose the wrong magnetic order, or give one to a crystal that really has none."], "caution": "Some of these results are doubtful; see the notes after them.", "structure": {"cell": {"a": 7.411, "b": 12.801, "c": 8.839, "beta": 106.58}, "sites": [["Cs", "4g", 0, 0.1697, 0], ["Nd", "4h", 0, 0.3336, 0.5], ["Pa", "2c", 0, 0, 0.5], ["Se", "4i", 0.2592, 0, 0.3126], ["Se", "8j", 0.2258, 0.1619, 0.6877]], "relaxed_in": "r²SCAN+rVV10", "starting_structure": "a calculated one from the Alexandria database"}, "values": {"electron_mass_mₑ": 1.3, "electron_masses_by_direction_mₑ": {"at 18° from the normal to the bc plane": 1.1, "along b": 1.3, "at 18° from c": 1.8}, "electron_density_of_states_mass_mₑ": 1.1, "effective_density_of_conduction_states_at_300_K_per_cm3": 2.7e+19, "conduction_bottom_at": "zone-boundary point k = (0, 1, 0)", "distance_to_the_next_conduction_band_of_its_spin_eV": 0.03, "distance_to_the_conduction_bottom_of_the_other_spin_eV": 0.08, "hole_mass_mₑ": "over 50", "hole_masses_by_direction_mₑ": {"along a": 41, "along b": "over 50", "normal to the ab plane": "over 50"}, "hole_density_of_states_mass_mₑ": 11, "effective_density_of_valence_states_at_300_K_per_cm3": 9.8e+20, "valence_top_at": "Γ", "distance_to_the_next_valence_band_of_its_spin_eV": 1.78, "distance_to_the_valence_top_of_the_other_spin_eV": 1.79}, "ground_state": {"method": "r²SCAN+rVV10", "program": "our DFT code", "energy_above_hull_meV_per_atom": 7, "magnetic_order_without_4f_moments": "ferromagnetic", "kind_of_order_is_decided_in_this_method": false}, "notes_on_the_results": {"notes": ["Holes, whose edge lies at Γ: 40.6 mₑ along a, 59 along b and 1700 normal to the ab plane, with a harmonic mean of 71. Their density-of-states mass, that of one band with both spins which would hold as many carriers as all their valleys do, is 11.5 mₑ. At the edge's own wavevector, the next band of its spin lies 1.87 eV lower. Among the states within 0.1 eV of the edge, that vertical distance falls to about 1.78 eV. The other spin's edge lies about 1.79 eV lower.", "HSE06 puts the valence top at zone-boundary point k = (0, 1, 0), so the holes' masses may differ from these.", "The gap of these bands, 0.68 eV, is well under HSE06's, 2.02, so their edges may be other states than the real ones, or have other shapes.", "The remaining notes are on the crystal's structure and ground state.", "The ground state's moments on protactinium are the spins alone, without the orbital moments that spin–orbit coupling brings. The real moments on protactinium, and their order, may be quite different, or they may vanish.", "The magnetic order is undecided, since the lowest states are too close to rank with confidence."]}, "run_times": {"this_property": ["Our DFT code, r²SCAN+rVV10 single point with band energies, 5 runs (11 atoms, 100 k-points, spin-polarised): from 33 s (bands at 55 k-points) to 2.0 min (bands at 320 k-points) on 16 vCPUs (Intel Xeon), summing to 6.2 min.", "BoltzTraP2, band interpolation and Boltzmann transport (11 atoms, 9 bands, 532 irreducible k-points): 6 s on 4 vCPUs (AMD EPYC).", "Together these used 99 vCPU-minutes."]}}